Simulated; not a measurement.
{"formula": "CrS6F2", "space_group": "C2/m", "property": "magnetocrystalline anisotropy and orbital moments", "method": {"name": "r²SCAN with spin–orbit coupling, in the projected form, by second variation", "program": "dft", "known_error": "Our tests hardly cover such a crystal, and so don't give its error. r²SCAN has no unique form for spins that can tilt. On 60 random magnets with small cells, in the DFT code but with older PAW data and coarser k-meshes, the spin–orbit part in its multicollinear form, which we trust less, differed from the projected form's by a median of 21%, and had the other sign for 6. In the projected form, second variation came within 10% of self-consistent runs for 56 of the 58 of those that had both."}, "notes": ["None of the insulators with first-row d³ or high-spin d⁵ ions that we set against measurement had a measured anisotropy over 0.3 meV per magnetic atom. Where the calculated one was larger, PBE and r²SCAN have differed by as much as a factor of two or three.", "The anisotropy is for 0 K, and includes the dipolar energy. We haven't tested the orbital moments against measurements.", "The remaining notes are on the crystal's structure and ground state.", "Without a U, the gap in r²SCAN+rVV10 of a compound with moments on an open d shell can be several times too narrow.", "r²SCAN+rVV10 can choose the wrong magnetic order, or give one to a crystal that really has none."], "caution": "Some of these results are doubtful; see the notes after them.", "values": {"anisotropy_constant_MJ_per_m3": 0.43, "anisotropy_energy_meV_per_magnetic_atom": 0.44, "easy_axis": "[1 0 −0.17]", "hard_axis": "[0.01 0 1]", "direction_is_clear_of_the_known_error": null, "orbital_moments_μB": {"spins along [1 0 −0.17]": {"Cr": -0.038}, "spins along b": {"Cr": -0.011}}}, "structure": {"cell": {"a": 9.183, "b": 10.55, "c": 3.444, "beta": 87.29}, "sites": [["Cr", "2a", 0, 0, 0], ["S", "4i", 0.2965, 0, 0.8929], ["S", "8j", 0.1022, 0.3439, 0.8658], ["F", "4h", 0, 0.1114, 0.5]], "relaxed_in": "r²SCAN+rVV10", "starting_structure": "a calculated one from the Alexandria database"}, "ground_state": {"method": "r²SCAN+rVV10", "program": "dft", "energy_above_hull_meV_per_atom": 314, "magnetic_order": "antiferromagnetic"}, "notes_on_the_results": {"notes": ["In the calculated order, spins are opposed in all of the Cr–Cr pairs at 3.44 Å. The real crystal's pattern can be another.", "These values may be far off, even in sign, since it is an insulator whose Cr has 4 of one spin's d orbitals, and none of the other's, over 80% full.", "Spin–orbit coupling is added to the collinear state by second variation. In r²SCAN the spin moments within atomic spheres are Cr ±3.13 μB. Without spin–orbit coupling, and on a rough k-mesh, the gap is about 0.9 eV.", "The easiest direction comes out as [1 0 −0.17]. Spins along b cost 0.44 meV per magnetic atom more, and along [0.01 0 1], the hardest, 0.48. The barrier between the first two is K = 0.43 MJ/m³.", "In meV per magnetic atom, the energy along b less that along [1 0 −0.17] is made of +0.45 from spin–orbit coupling in second variation and +0.00 from the dipolar fields between the atoms (without a sample's shape). Half the change in each element's spin–orbit energy is Cr +0.45, S +0.01, F −0.01. That splits what two elements cause together equally between them, and would add up to the first part if second order were exact.", "Orbital moments are means over a site's atoms, projected on orthogonalised (Löwdin) atomic orbitals, in second variation, and positive where parallel to the atom's spin.", "The dipolar part is summed over the spin density of the run without spin–orbit coupling. It leaves out each atom's field on itself, taking an atom to be all the points that lie nearest to it. With touching spheres as the atoms, it would be +0.01 meV per magnetic atom, in place of +0.00.", "In its projected form, r²SCAN sees the spin density only along the direction that is being tested, so a tilt of the spins away from that direction has no exchange field.", "The finest k-mesh has 432 points, with a smearing of 0.05 eV. The directions are compared by their free energies at that smearing. The PAW data and the cutoff, of 627 eV, are the defaults of the DFT code."]}, "run_times": {"this_property": ["r²SCAN single point (18 atoms, 54 k-points, spin-polarised): 28 s on 4 vCPUs (Intel Xeon).", "NumPy and SciPy, dipolar sum over the spin density: 16 s on 4 vCPUs (Intel Xeon).", "r²SCAN single point with force-theorem magnetic anisotropy, continued from the converged state (18 atoms, 54 k-points, 432-point k-mesh for the non-self-consistent bands, spin-polarised): 5.7 min on 4 vCPUs (Intel Xeon).", "Together these used 26 vCPU-minutes."]}}